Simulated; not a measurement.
{"title": "On β-ZrF₄(100) with one added ZrF₄ unit, one Zr atom takes 4 NMe₂ in exchange for the surface's halide", "sort": "ligand exchange", "process": "A model of a step in thermal atomic layer etching. Materials and reagents are varied systematically, so this pair needn't be a known or workable etch.", "surface": "β-ZrF₄(100) with one added ZrF₄ unit. The reacting atom is the added Zr. As prepared it has 6 F as neighbours, of which 2 F are terminal. But the starting surface here is a rebuilt form that a search found, 0.06 eV below the prepared one in r²SCAN+rVV10, in which the Zr atom has 6 F as neighbours.", "notation": "Each energy is that of its equation's right side less the left, so it's negative where energy is released. What isn't in square brackets is a gas. NMe₂ is dimethylamide.", "series": [{"series": "On fluorides and fluorinated surfaces, a metal atom takes 4 NMe₂ in exchange for the surface's halide", "what_changes": "the surface", "here": "β-ZrF₄(100) with one added ZrF₄ unit"}, {"series": "On surfaces of ZrF₄, a metal atom takes 4 NMe₂ in exchange for the surface's halide", "what_changes": "the face or the site", "here": "β-ZrF₄(100) with one added ZrF₄ unit"}, {"series": "On β-ZrF₄(100) with one added ZrF₄ unit, one Zr atom takes 4 of an anionic ligand in exchange for the surface's halide", "what_changes": "the ligand", "here": "NMe₂"}, {"series": "On β-ZrF₄(100) with one added ZrF₄ unit, one Zr atom takes one NMe₂ after another", "what_changes": "their number", "here": 4}, {"series": "On fluorides and fluorinated surfaces, a metal atom takes as many NMe₂ as its valence", "what_changes": "the surface", "here": "β-ZrF₄(100) with one added ZrF₄ unit"}], "method": {"slab": "The slab was cut from the crystal, at r²SCAN+rVV10's lattice, as a stoichiometric and nonpolar one whose ending the learned potential PET-MAD chose. Both its sides were relaxed in r²SCAN+rVV10 before its lowest atoms were held. One formula unit was then put on top, in the lowest place that the potential found, as a model of a rough surface. A search with that potential then led to a lower form of its top, which DFT confirmed and relaxed. For this record DFT relaxed all but the 54 held atoms of the slab's 165 (Zr₃₃F₁₃₂), in a periodic cell of 12.59 by 12.59 Å at 75° (1.54 nm²) that is 35 Å high.", "dft": "Plane-wave PAW DFT in our DFT code, with a cutoff of 570 eV (around which the plane waves fade out), the Γ point alone, Gaussian smearing of 0.02 eV and a dipole correction. Each gas is one molecule in a box, at the same cutoff. Structures were converged on r²SCAN+rVV10's own forces, to 0.03 eV/Å unless a doubt says otherwise, by our optimiser, in which a learned potential only chooses the next point. Each energy is then a single point with a search for lower electronic states, magnetic ones included. The values in HSE06-D3(BJ), rev-vdW-DF2, RPBE and ωB97M-V are such single points on r²SCAN+rVV10's structures, and not those methods' own minima or saddles. RPBE has no dispersion term, so can put a state that dispersion binds, as it does a large adsorbed molecule, far too high.", "search": "Each changed surface was searched with the potential PET-MAD-S 1.6, learned from r²SCAN without spin, with D3(BJ) added, in 480 to 576 relaxations from random starts, short hot dynamics, ligands placed anew and hops of anions. Only forms in which every ligand is whole and bonded to the reacting atom, and no other metal atom has moved by over 1.6 Å, were counted. Those counts include a deeper search, from new starts and with more moves of anions, for the surface with 3 NMe₂ on its Zr atom and 3 F fewer, the surface with 4 NMe₂ on its Zr atom and 4 F fewer and the surface without its Zr atom and 4 F. The vacancy was also searched without the limit on moves, which gained 0.1 eV at most. More starts were then made from these states' forms and their relatives' (with other ligands, or more or fewer, on this slab or a like one), and most were first relaxed and ranked with a second learned potential. Such a start led DFT to the given form of [the starting surface] and [the surface with 4 NMe₂ on its Zr atom and 4 F fewer]. This record's counts and times leave out that ranking, and the starts that weren't kept. Molecules' shapes and spins were searched with the learned potential OrbMol-v2. DFT relaxed the lowest one or few of each, and its own lowest is given. A lower form may exist.", "crystal": "The bulk crystal is ZrF₄ in the space group C2/c, relaxed in r²SCAN+rVV10, with a 3×3×4 mesh of k-points."}, "known_errors": ["This sort missed our check against the temperatures at which chlorosilanes and TiCl₄ begin to etch fluoride powders, which tests only an order. Over 17 cases, the energy of an atom's whole removal from one flat face in r²SCAN+rVV10 put 28 of 38 like pairs (74%) in the measured order, where the mark was 75% and chance gives 50%. Those cases rest on seven slabs, and no other ligand or sort of surface was tested.", "A search with twice the effort and another seed led DFT to a form of one of the changed surfaces over 0.1 eV lower in 11 of 46 repeated cases (by up to 1.33 eV). Those repeats were made without any deeper search. On halides, slabs with 1.5 to 2.1 times the atoms changed 12 cases' energies by 0.076 eV on average (2.1% of their mean size), and by at most 0.22. VASP, on the same structures and where it found the same total moments, changed 26 cases' energies by 0.035 eV on average (1.3% of their mean size), and by at most 0.18. A finer k-mesh changed 24 cases' energies by 0.007 eV on average (0.2% of their mean size), and by at most 0.08.", "With two or more ligands on the atom, one search alone can miss a far lower form. ", "Molecules and crystals passed our check of the changes between like cases, against measured or tabulated enthalpies, which include the vibrations that these energies lack. r²SCAN+rVV10's mean errors, with their shares of the enthalpies' mean size, were 0.17 eV (5%) for 19 sublimations of halides, 0.10 eV (9%) for 13 gaseous dimers and adducts, 0.31 eV (33%) for 9 gas reactions that each exchange two to four F for Cl (half of it from InF₃ alone) and 0.33 eV (35%) for 4 reactions that form gaseous acetylacetonates. In the first two groups its values mostly lie above the enthalpies. On r²SCAN+rVV10's structures the four shares were 4, 8, 50 and 52% in HSE06-D3(BJ); 11, 10, 39 and 46% in rev-vdW-DF2; 43, 42, 41 and 53% in RPBE; 4, 5, 35 and 24% in ωB97M-V.", "Energies are electronic ones, extrapolated to no smearing, with no zero-point, thermal or entropy terms and no spin–orbit coupling. They hold for this slab and coverage, and the slab's size wasn't varied for this case.", "These are differences between minima. No barrier was calculated, nor any decomposition of the ligands, and each gas is the one written molecule, though some would condense or form larger ones."], "values": [{"quantity": "energy to take up the last ligand from its acid", "definition": "[the surface with 3 NMe₂ on its Zr atom and 3 F fewer] + HNMe₂ → [the surface with 4 NMe₂ on its Zr atom and 4 F fewer] + HF", "eV": {"r²SCAN+rVV10": 1.46, "HSE06-D3(BJ)": 1.35, "rev-vdW-DF2": 1.41, "RPBE": 1.97}, "agreement": "The 3 methods with dispersion agree on the sign, and span 0.11 eV, or 8% of r²SCAN+rVV10's value. RPBE, without dispersion, has the same sign as r²SCAN+rVV10."}, {"quantity": "energy for the atom to leave with its ligands", "definition": "[the surface with 4 NMe₂ on its Zr atom and 4 F fewer] → [the surface without its Zr atom and 4 F] + Zr(NMe₂)₄", "eV": {"r²SCAN+rVV10": 3.25, "HSE06-D3(BJ)": 2.94, "rev-vdW-DF2": 2.47, "RPBE": -0.43, "ωB97M-V": 3.24}, "agreement": "The 4 methods with dispersion agree on the sign, and span 0.78 eV, or 24% of r²SCAN+rVV10's value. RPBE, without dispersion, has the opposite sign to r²SCAN+rVV10."}, {"quantity": "energy for the atom to leave as its plain halide", "definition": "[the starting surface] → [the surface without its Zr atom and 4 F] + ZrF₄", "eV": {"r²SCAN+rVV10": 2.1, "HSE06-D3(BJ)": 1.54, "rev-vdW-DF2": 1.21, "RPBE": -0.87, "ωB97M-V": 2.12}, "agreement": "The 4 methods with dispersion agree on the sign, and span 0.91 eV, or 43% of r²SCAN+rVV10's value. RPBE, without dispersion, has the opposite sign to r²SCAN+rVV10."}, {"quantity": "energy of the whole removal from this site", "definition": "[the starting surface] + 4 HNMe₂ → [the surface without its Zr atom and 4 F] + Zr(NMe₂)₄ + 4 HF", "eV": {"r²SCAN+rVV10": 7.02, "HSE06-D3(BJ)": 6.17, "rev-vdW-DF2": 5.92, "RPBE": 4.46, "ωB97M-V": 7.04}, "agreement": "The 4 methods with dispersion agree on the sign, and span 1.12 eV, or 16% of r²SCAN+rVV10's value. RPBE, without dispersion, has the same sign as r²SCAN+rVV10."}, {"quantity": "energy of the whole removal from the bulk crystal", "definition": "[one Zr atom's share of the bulk crystal] + 4 HNMe₂ → Zr(NMe₂)₄ + 4 HF", "eV": {"r²SCAN+rVV10": 7.51, "HSE06-D3(BJ)": 6.92, "rev-vdW-DF2": 6.59, "RPBE": 5.71, "ωB97M-V": 7.55}, "agreement": "The 4 methods with dispersion agree on the sign, and span 0.96 eV, or 13% of r²SCAN+rVV10's value. RPBE, without dispersion, has the same sign as r²SCAN+rVV10."}, {"quantity": "energy to take up the last ligand from another reagent", "definition": "[the surface with 3 NMe₂ on its Zr atom and 3 F fewer] + Ga(NMe₂)₃ → [the surface with 4 NMe₂ on its Zr atom and 4 F fewer] + GaF(NMe₂)₂", "eV": {"r²SCAN+rVV10": 0.73, "HSE06-D3(BJ)": 0.66, "rev-vdW-DF2": 0.72, "RPBE": 1.06}, "agreement": "The 3 methods with dispersion agree on the sign, and span 0.07 eV, or 10% of r²SCAN+rVV10's value. RPBE, without dispersion, has the same sign as r²SCAN+rVV10."}, {"quantity": "energy of the whole removal from this site by that reagent", "definition": "[the starting surface] + 4 Ga(NMe₂)₃ → [the surface without its Zr atom and 4 F] + Zr(NMe₂)₄ + 4 GaF(NMe₂)₂", "eV": {"r²SCAN+rVV10": 4.07, "HSE06-D3(BJ)": 3.43, "rev-vdW-DF2": 3.15, "RPBE": 0.82, "ωB97M-V": 4.25}, "agreement": "The 4 methods with dispersion agree on the sign, and span 1.10 eV, or 27% of r²SCAN+rVV10's value. RPBE, without dispersion, has the same sign as r²SCAN+rVV10."}], "notes": ["HSE06-D3(BJ), rev-vdW-DF2 and above all RPBE put the prepared surface below the rebuilt one, which shifts their values wherever only one side is rebuilt.", "With 3 NMe₂, the Zr atom has moved 2.3 Å from its place in the rebuilt surface, and is already partly removed.", "In the search for the surface with 4 NMe₂ on its Zr atom and 4 F fewer, the learned potential met a form 0.18 eV below the given one, in which a ligand broke up or bonded to another atom than a metal's, and which DFT didn't calculate. That form was passed over, so the state may be metastable.", "With 4 NMe₂, the Zr atom has moved 2.8 Å from its place in the rebuilt surface, and is already partly removed."], "states": {"about": "All of these are r²SCAN+rVV10's, unless a key names another method. An atom's number is its place in the cell, and a bonded neighbour is any atom within about 1.3 times the sum of the covalent radii. A slab's gap and edges are those of the whole thin slab at its k-points, surface states and underside included, so they aren't the material's own. Where a molecule has no bound empty level, its LUMO is a state of its box. The dipole is the whole cell's, and is positive where its positive end is on top. Numbers differ from state to state. Positions are those of the reacting atom, its ligands and their bonded neighbours, or of the atoms around a vacancy, with the vacuum along +z.", "each": [{"state": "the starting surface", "formula": "Zr₃₃F₁₃₂", "other_starts_relaxed_by_dft_lie_higher_by_eV": [0.06], "bonded_neighbours_Å": {"Zr161": "F164 1.88, F146 2.00, F165 2.04, F162 2.07, F141 2.07, F163 2.08"}, "bonds_that_tie_it_to_the_surface_Å": {"Zr161": [2.0, 2.04, 2.07, 2.07, 2.08]}, "bader_charges_e": {"Zr161": 2.88}, "gap_eV": {"r²SCAN+rVV10": 5.35, "HSE06-D3(BJ)": 6.89}, "band_edges_from_the_vacuum_eV": {"r²SCAN+rVV10": {"highest_filled": -10.2, "lowest_empty": -4.84}, "HSE06-D3(BJ)": {"highest_filled": -11.37, "lowest_empty": -4.48}}, "dipole_e_Å": 0.36, "positions_Å": "F141 9.02 8.54 17.37; F146 10.94 7.50 18.76; Zr161 9.47 8.69 19.39; F162 7.69 9.72 19.18; F163 10.50 10.39 18.79; F164 9.75 8.88 21.24; F165 8.31 7.00 19.41"}, {"state": "the surface with 3 NMe₂ on its Zr atom and 3 F fewer", "formula": "Zr₃₃C₆H₁₈N₃F₁₂₉", "other_starts_relaxed_by_dft_lie_higher_by_eV": [0.15, 1.11, 1.17, 1.18, 1.32], "bonded_neighbours_Å": {"Zr161": "F142 1.94, F146 2.21, F141 2.25, F128 2.46, N163 2.02, N181 2.26, N172 2.32"}, "bonds_that_tie_it_to_the_surface_Å": {"Zr161": [2.21, 2.25, 2.46]}, "ligands'_bonds_to_metal_atoms_Å": ["NMe₂: N163–Zr161 2.02", "NMe₂: N172–Zr21 2.16, N172–Zr161 2.32", "NMe₂: N181–Zr30 2.24, N181–Zr161 2.26"], "rise_from_its_starting_place_Å": 1.01, "bader_charges_e": {"Zr161": 2.57, "N163": -1.25, "N172": -1.26, "N181": -1.25, "sum over the ligands": -1.41}, "gap_eV": {"r²SCAN+rVV10": 1.08, "HSE06-D3(BJ)": 2.05}, "dipole_e_Å": 0.79}, {"state": "the surface with 4 NMe₂ on its Zr atom and 4 F fewer", "formula": "Zr₃₃C₈H₂₄N₄F₁₂₈", "other_starts_relaxed_by_dft_lie_higher_by_eV": [0.26], "bonded_neighbours_Å": {"Zr160": "N162 2.02, N180 2.03, N171 2.24, N189 2.25, F141 2.31, F128 2.52, C190 2.85"}, "bonds_that_tie_it_to_the_surface_Å": {"Zr160": [2.31, 2.52]}, "ligands'_bonds_to_metal_atoms_Å": ["NMe₂: N162–Zr160 2.02", "NMe₂: N171–Zr21 2.21, N171–Zr160 2.24", "NMe₂: N180–Zr160 2.03", "NMe₂: N189–Zr30 2.28, N189–Zr160 2.25"], "rise_from_its_starting_place_Å": 1.34, "bader_charges_e": {"Zr160": 2.42, "N162": -1.24, "N171": -1.27, "N180": -1.24, "N189": -1.26, "sum over the ligands": -1.97}, "gap_eV": {"r²SCAN+rVV10": 1.93, "HSE06-D3(BJ)": 2.92}, "band_edges_from_the_vacuum_eV": {"r²SCAN+rVV10": {"highest_filled": -5.44, "lowest_empty": -3.51}, "HSE06-D3(BJ)": {"highest_filled": -6.08, "lowest_empty": -3.16}}, "dipole_e_Å": 1.49, "positions_Å": "Zr21 6.02 9.72 17.88; Zr30 7.32 5.70 17.98; F128 6.46 7.63 18.37; F141 7.66 9.76 19.09; Zr160 7.07 8.25 20.73; N162 8.22 9.43 21.90; C163 8.61 10.83 21.75; C164 9.04 8.76 22.90; H165 9.67 10.91 21.50; H166 8.04 11.31 20.96; H167 8.43 11.38 22.68; H168 10.10 8.79 22.64; H169 8.92 9.23 23.88; H170 8.74 7.71 23.01; N171 5.26 9.27 19.91; C172 4.01 8.49 19.89; C173 5.09 10.49 20.74; H174 4.17 7.52 19.41; H175 3.21 9.02 19.37; H176 3.67 8.30 20.91; H177 5.89 11.21 20.54; H178 5.11 10.23 21.80; H179 4.14 10.98 20.53; N180 6.04 7.28 22.19; C181 5.87 7.59 23.59; C182 5.25 6.12 21.81; H183 6.44 8.48 23.86; H184 4.82 7.76 23.84; H185 6.22 6.75 24.22; H186 5.58 5.22 22.35; H187 4.18 6.26 22.01; H188 5.34 5.89 20.74; N189 8.22 6.51 19.91; C190 9.48 7.25 19.61; C191 8.54 5.46 20.90; H192 10.31 6.56 19.48; H193 9.77 7.92 20.43; H194 9.38 7.86 18.71; H195 9.00 5.89 21.80; H196 9.25 4.73 20.49; H197 7.63 4.93 21.19"}, {"state": "HNMe₂", "formula": "C₂H₇N", "bonded_neighbours_Å": {"H1": "N2 1.01"}, "bader_charges_e": {"H1": 0.34, "N2": -1.03}}, {"state": "HF", "formula": "HF", "bonded_neighbours_Å": {"H1": "F2 0.92"}, "bader_charges_e": {"H1": 0.72, "F2": -0.72}}, {"state": "the surface without its Zr atom and 4 F", "formula": "Zr₃₂F₁₂₈", "other_starts_relaxed_by_dft_lie_higher_by_eV": [0.28], "bonded_neighbours_Å": {"F141": "Zr21 1.88", "F160": "Zr23 1.87", "Zr21": "F141 1.88, F142 1.91, F114 2.12, F111 2.14, F127 2.17, F110 2.21, F128 2.25", "Zr30": "F147 1.87, F128 2.02, F117 2.04, F134 2.04, F139 2.05, F109 2.12", "Zr26": "F148 1.87, F118 2.07, F122 2.08, F120 2.08, F125 2.10, F126 2.15, F121 2.20", "Zr22": "8 F at 2.07 to 2.14"}, "gap_eV": {"r²SCAN+rVV10": 5.56, "HSE06-D3(BJ)": 7.06}, "dipole_e_Å": 0.02, "positions_Å": "Zr21 5.99 9.62 17.95; Zr22 8.85 8.41 15.14; Zr26 12.36 7.21 17.04; Zr30 7.30 5.73 17.91; F141 6.92 10.15 19.50; F160 11.33 11.30 18.92"}, {"state": "Zr(NMe₂)₄", "formula": "ZrC₈H₂₄N₄", "bonded_neighbours_Å": {"Zr1": "N11 2.06, N20 2.06, N2 2.06, N29 2.06"}, "bader_charges_e": {"Zr1": 2.36, "N2": -1.26, "N11": -1.26, "N20": -1.26, "N29": -1.26}, "homo_lumo_gap_eV": {"r²SCAN+rVV10": 4.14, "HSE06-D3(BJ)": 4.76}, "positions_Å": "Zr1 9.26 9.74 9.61; N2 9.88 7.98 8.73; C3 9.77 7.49 7.38; C4 10.68 7.11 9.57; H5 9.29 6.51 7.34; H6 10.75 7.39 6.89; H7 9.17 8.18 6.77; H8 10.22 6.11 9.66; H9 10.77 7.52 10.58; H10 11.70 6.97 9.18; N11 7.75 9.32 10.95; C12 7.00 10.46 11.42; C13 7.23 8.07 11.45; H14 7.03 10.55 12.51; H15 5.94 10.40 11.12; H16 7.40 11.39 11.00; H17 7.25 8.03 12.55; H18 7.82 7.23 11.07; H19 6.19 7.91 11.14; N20 10.82 10.63 10.61; C21 12.07 10.71 9.88; C22 10.94 11.12 11.96; H23 11.95 10.30 8.86; H24 12.87 10.13 10.37; H25 12.42 11.74 9.78; H26 11.26 12.17 11.98; H27 11.69 10.55 12.54; H28 9.99 11.04 12.48; N29 8.58 11.02 8.15; C30 9.11 12.26 7.64; C31 7.29 10.69 7.57; H32 8.44 13.11 7.85; H33 9.26 12.22 6.55; H34 10.08 12.47 8.10; H35 7.35 10.56 6.48; H36 6.54 11.48 7.76; H37 6.90 9.76 7.99"}, {"state": "ZrF₄", "formula": "ZrF₄", "bonded_neighbours_Å": {"Zr1": "F5 1.90, F3 1.90, F2 1.90, F4 1.90"}, "bader_charges_e": {"Zr1": 2.75, "F5": -0.69}}, {"state": "Ga(NMe₂)₃", "formula": "GaC₆H₁₈N₃", "bonded_neighbours_Å": {"Ga1": "N11 1.81, N20 1.81, N2 1.81"}, "bader_charges_e": {"Ga1": 1.65, "N20": -1.27}}, {"state": "GaF(NMe₂)₂", "formula": "GaC₄H₁₂N₂F", "bonded_neighbours_Å": {"Ga1": "F2 1.76, N3 1.79, N12 1.79"}, "bader_charges_e": {"Ga1": 1.75, "F2": -0.75, "N12": -1.28}}]}, "run_times": ["r²SCAN+rVV10 relaxation in our DFT code, with the learned potential PET-MAD choosing the steps, 18 runs (160 to 197 atoms): 61 to 1,567 s each on 16 vCPUs (AMD EPYC, AMD EPYC 9755, Intel Xeon).", "r²SCAN+rVV10 single point in our DFT code, with a search for lower electronic states, 18 runs (160 to 197 atoms): 142 to 1,368 s each on 16 vCPUs (AMD EPYC, AMD EPYC 9755, Intel Xeon, Intel Xeon 6975P-C, Intel Xeon Platinum 8488C).", "search for low forms with the learned potential PET-MAD and D3(BJ), 11 runs (160 to 197 atoms): 2,609 to 7,887 s each on 16 vCPUs (AMD EPYC, Intel Xeon).", "search for low forms with the learned potential PET-MAD and D3(BJ) (165 atoms): 3,458 s on 32 vCPUs (AMD EPYC).", "rev-vdW-DF2 single point in our DFT code, with a search for lower electronic states, 5 runs (160 to 197 atoms): 96 to 230 s each on 16 vCPUs (AMD EPYC, AMD EPYC 9755, Intel Xeon).", "RPBE single point in our DFT code, with a search for lower electronic states, 5 runs (160 to 197 atoms): 77 to 211 s each on 16 vCPUs (AMD EPYC, AMD EPYC 9755, Intel Xeon).", "HSE06-D3(BJ) single point in our DFT code, with a search for lower electronic states, 3 runs (165 to 197 atoms): 23 to 33 s each on one H100.", "ωB97M-V single point in our DFT code, with a search for lower electronic states, 2 runs (165 to 197 atoms): 79 to 85 s each on one H100.", "search for a molecule's low forms with the learned potential OrbMol-v2, 6 runs (2 to 37 atoms): 13 to 237 s each on 8 vCPUs (AMD EPYC, Intel Xeon).", "r²SCAN+rVV10 relaxation of a molecule in our DFT code, with the learned potential OrbMol-v2 choosing the steps, 6 runs (2 to 37 atoms): 12 to 55 s each on 16 vCPUs (AMD EPYC).", "r²SCAN+rVV10 single point of a molecule in our DFT code, with a search for lower electronic states, 3 runs (2 to 10 atoms): 32 to 44 s each on 8 vCPUs (AMD EPYC).", "rev-vdW-DF2 single point of a molecule in our DFT code, with a search for lower electronic states, 3 runs (2 to 10 atoms): 18 to 26 s each on 8 vCPUs (AMD EPYC).", "RPBE single point of a molecule in our DFT code, with a search for lower electronic states, 3 runs (2 to 10 atoms): 9 to 13 s each on 8 vCPUs (AMD EPYC).", "HSE06-D3(BJ) single point of a molecule in our DFT code, with a search for lower electronic states, 2 runs (2 to 10 atoms): 19 to 29 s each on 8 vCPUs (AMD EPYC).", "ωB97M-V single point of a molecule in our DFT code, with a search for lower electronic states, 2 runs (2 to 10 atoms): 66 to 83 s each on 8 vCPUs (AMD EPYC).", "HSE06-D3(BJ) single point in our DFT code, with a search for lower electronic states, 2 runs (160 atoms): 21 to 22 s each on one H200.", "ωB97M-V single point in our DFT code, with a search for lower electronic states, 2 runs (160 atoms): 59 to 61 s each on one H200.", "r²SCAN+rVV10 single point of a molecule in our DFT code, with a search for lower electronic states, 3 runs (20 to 37 atoms): 36 to 82 s each on 16 vCPUs (AMD EPYC).", "rev-vdW-DF2 single point of a molecule in our DFT code, with a search for lower electronic states, 3 runs (20 to 37 atoms): 24 to 35 s each on 16 vCPUs (AMD EPYC).", "RPBE single point of a molecule in our DFT code, with a search for lower electronic states, 3 runs (20 to 37 atoms): 15 to 33 s each on 16 vCPUs (AMD EPYC, Intel Xeon).", "HSE06-D3(BJ) single point of a molecule in our DFT code, with a search for lower electronic states (37 atoms): 80 s on 16 vCPUs (AMD EPYC).", "ωB97M-V single point of a molecule in our DFT code, with a search for lower electronic states (37 atoms): 266 s on 16 vCPUs (AMD EPYC).", "HSE06-D3(BJ) single point of a molecule in our DFT code, with a search for lower electronic states, 3 runs (5 to 28 atoms): 12 to 15 s each on one H200.", "ωB97M-V single point of a molecule in our DFT code, with a search for lower electronic states, 3 runs (5 to 28 atoms): 14 to 29 s each on one H200.", "r²SCAN+rVV10 single point of the bulk crystal in our DFT code, with a search for lower electronic states (30 atoms): 18 s on 16 vCPUs (AMD EPYC).", "rev-vdW-DF2 single point of the bulk crystal in our DFT code, with a search for lower electronic states (30 atoms): 11 s on 16 vCPUs (AMD EPYC).", "RPBE single point of the bulk crystal in our DFT code, with a search for lower electronic states (30 atoms): 10 s on 16 vCPUs (AMD EPYC).", "HSE06-D3(BJ) single point of the bulk crystal in our DFT code, with a search for lower electronic states (30 atoms): 23 s on one H200.", "ωB97M-V single point of the bulk crystal in our DFT code, with a search for lower electronic states (30 atoms): 36 s on one H200."]}